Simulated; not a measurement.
{"material": "P4/nmm ZrS(001) on Cmcm ZrGe₂(001)", "family": "joints between two conductors", "design": {"substrate": "ZrGe2", "film": "ZrS", "fit": 1}, "method": "One abrupt interface between two stoichiometric slabs in vacuum, at 0 K, with the film strained to the substrate. Indices are on the axes of each space group's standard setting. Each crystal was relaxed beforehand in r²SCAN+rVV10 in VASP. The learned potential PET-MAD ranked its faces and endings, and with D3 chose the arrangement, and but for magnetic metals and some other magnets set the film's thinning and inner displacements and each slab's far face, which DFT holds as they are. r²SCAN+rVV10 in our DFT code (PAW, 480 eV, dipole correction) relaxed up to 6 Å on each side of the interface, and the same atoms of each slab alone, for up to three pairs of endings. The values are those of the pair with the highest work of separation less the cost of its two cuts, which is the potential's less what the bare slabs gain in DFT.", "check_against_measurements": {"summary": "The works were compared with published values for 30 pairs. The 6 pairs of solid elements, whose values rest on estimated surface energies, were 0.27 J/m² off (root mean square), but the 24 of a metal on a carbide, nitride or boride, mostly measured as liquid drops and then raised by 28% (the median by which the solid metals' calculated surface energies exceed their liquids' measured surface tensions), were 1.3 J/m² too high on average, and their differences hardly beat predicting none (1.15 against 1.26 J/m²). The work functions of 41 faces, nearly all of elements, were 0.31 eV off, and 0.11 eV too low on average. Works between other compounds, and the distance, are unchecked. About a fifth of the library was added after this comparison: most of its magnets, ordered alloys and semimetals, every crystal of over 24 atoms, and those with Pr, Nd or a noble gas.", "properties": {"work of separation": {"bar": "missed, with an error in a change of 1.18 J/m², against a bar of 0.45 and 1.44 for predicting no change", "least_change_taken_as_resolved": "1.45 J/m²"}, "contact potential": {"bar": "missed, with an error in a change of 0.41 eV, against a bar of 0.30 and 0.82 for predicting no change", "least_change_taken_as_resolved": "0.45 eV"}}}, "warnings": ["Nothing tests how far the two crystals would react in time, or whether this interface could be grown. Other faces, endings or oxygen contents can give very different values."], "substrate": {"formula": "ZrGe2", "space_group": "Cmcm", "lattice_lengths_A": [3.81, 15.131, 3.762], "face": "(001)", "cells_in_the_ending": 1, "outer_planes_before_relaxing": "ZrGe₂, ZrGe₂ at 1.9 Å", "on_the_relaxed_bare_face": "each element's outermost atom lies at a depth of 0.0 Å for Ge and 0.2 Å for Zr", "bare_work_function_eV": 4.3}, "film": {"formula": "ZrS", "space_group": "P4/nmm", "lattice_lengths_A": [3.592, 3.592, 5.526], "face": "(001)", "cells_in_the_ending": 1, "outer_planes_before_relaxing": "S, Zr at 0.6 Å, Zr at 2.7 Å", "on_the_relaxed_bare_face": "each element's outermost atom lies at a depth of 0.0 Å for S and 0.7 Å for Zr", "note": "The lattice lengths are the unstrained crystal's, and the bare levels the strained film's.", "bare_work_function_eV": 3.41}, "fit": "9 cells of ZrS(001) on 4 of ZrGe₂(001), with [120] along [1-10], in 115.3 Å² and 192 atoms; the film is strained by +3.0% and −3.6% in the plane and +0.4% along its normal", "values": {"work_of_separation_J_per_m2": 1.2, "shortest_distance_across_A": 2.54, "contact_potential_eV": -0.9}, "standard_errors": {}, "definitions": {"work_of_separation_J_per_m2": "The energy to part the interface into two relaxed slabs, with the film still strained.", "shortest_distance_across_A": "The shortest distance between an atom of the substrate and one of the film.", "contact_potential_eV": "The film's work function less the substrate's, on the bare faces that join."}, "search": ["the learned potential PET-MAD, with D3's dispersion, relaxed 32 placings, and has a work of separation of 1.19 J/m² for this one", "ZrGe₂ ends, before relaxing and in one cell of its face, in ZrGe₂, ZrGe₂ at 1.9 Å", "ZrS ends, before relaxing and in one cell of its face, in S, Zr at 0.6 Å, Zr at 2.7 Å"], "other_endings": [], "bonding": "shortest distance across 2.54 Å (S–Zr, the film's atom first); contacts within 1.17 times their covalent radii and 0.7 Å of both atoms' shortest: S–Zr 4.3 per nm² at 2.54–2.93 Å, Zr–Ge 7.8 per nm² at 2.83–3.28 Å, Zr–Zr 1.7 per nm² at 3.42–3.47 Å", "structure": {"cell_A": [[-1.905, 7.565, 0.0], [-15.24, 0.0, 0.0], [0.0, 0.0, 43.2]], "symbols": "Zr Ge Ge Zr Ge Ge Zr Ge Ge Zr Ge Ge Zr Ge Ge Zr Ge Ge Zr Ge Ge Zr Ge Ge Zr Ge Ge Zr Ge Ge Zr Ge Ge Zr Ge Ge Zr Ge Ge Zr Ge Ge Zr Ge Ge Zr Ge Ge Zr Ge Ge Zr Ge Ge Zr Ge Ge Zr Ge Ge Zr Ge Ge Zr Ge Ge Zr Ge Ge Zr Ge Ge Zr Ge Ge Zr Ge Ge Zr Ge Ge Zr Ge Ge S Zr Zr S S Zr Zr S S Zr Zr S S Zr Zr S S Zr Zr S S Zr Zr S S Zr Zr S S Zr Zr S S Zr Zr S S Zr Zr S S Zr Zr S S Zr Zr S S Zr Zr S S Zr Zr S S Zr Zr S S Zr Zr S S Zr Zr S S Zr Zr S S Zr Zr S S Zr Zr S S Zr Zr S S Zr Zr S S Zr Zr S S Zr Zr S S Zr Zr S S Zr Zr S S Zr Zr S", "substrate_atoms": 84, "positions_from_the_learned_potential_A": [[-7.62, 1.55, 7.71], [-7.61, 7.04, 7.43], [-9.52, 3.73, 7.58], [-9.52, 6.0, 9.38], [-9.52, 0.86, 9.52], [-7.62, 3.8, 9.35], [-7.62, 1.63, 11.38], [-7.62, 6.66, 11.34], [-9.52, 3.8, 11.33], [-9.52, 5.97, 13.22], [-9.52, 0.87, 13.22], [-7.62, 3.79, 13.22], [-7.63, 1.62, 15.1], [-7.64, 6.7, 15.13], [-9.51, 3.78, 15.12], [-9.52, 5.95, 17.09], [-9.5, 0.83, 17.02], [-7.57, 3.77, 17.17], [-7.61, 1.51, 18.92], [-7.57, 7.01, 19.01], [-9.49, 3.68, 18.91], [-3.81, 1.55, 7.71], [-3.8, 7.04, 7.43], [-5.71, 3.73, 7.58], [-5.71, 6.0, 9.38], [-5.71, 0.86, 9.52], [-3.81, 3.8, 9.35], [-3.81, 1.63, 11.38], [-3.81, 6.66, 11.34], [-5.71, 3.8, 11.33], [-5.72, 5.97, 13.22], [-5.72, 0.87, 13.22], [-3.81, 3.79, 13.22], [-3.83, 1.64, 15.07], [-3.83, 6.7, 15.09], [-5.72, 3.8, 15.11], [-5.73, 6.04, 17.01], [-5.75, 0.92, 16.96], [-3.75, 3.82, 17.04], [-3.81, 1.63, 18.76], [-3.86, 7.0, 18.89], [-5.54, 3.9, 18.82], [-15.24, 1.55, 7.71], [-15.23, 7.04, 7.43], [-1.9, 3.73, 7.58], [-1.9, 6.0, 9.38], [-1.9, 0.86, 9.52], [-15.24, 3.8, 9.35], [-15.24, 1.63, 11.38], [-15.24, 6.66, 11.34], [-1.9, 3.8, 11.33], [-1.9, 5.97, 13.22], [-1.9, 0.87, 13.22], [-15.24, 3.79, 13.22], [-15.25, 1.62, 15.06], [-15.25, 6.69, 15.09], [-1.89, 3.8, 15.08], [-1.93, 6.01, 16.96], [-1.92, 0.95, 16.9], [-15.22, 3.76, 17.04], [-15.26, 1.54, 18.78], [-15.32, 6.85, 18.84], [-1.79, 3.85, 18.79], [-11.43, 1.55, 7.71], [-11.42, 7.04, 7.43], [-13.33, 3.73, 7.58], [-13.33, 6.0, 9.38], [-13.33, 0.86, 9.52], [-11.43, 3.8, 9.35], [-11.43, 1.63, 11.38], [-11.43, 6.66, 11.34], [-13.33, 3.8, 11.33], [-13.33, 5.97, 13.22], [-13.33, 0.87, 13.22], [-11.43, 3.79, 13.22], [-11.41, 1.6, 15.08], [-11.41, 6.67, 15.12], [-13.31, 3.77, 15.08], [-13.36, 5.93, 16.96], [-13.34, 0.92, 16.93], [-11.39, 3.72, 17.09], [-11.45, 1.42, 18.81], [-11.51, 6.69, 18.91], [-13.26, 3.71, 18.8], [-8.55, 5.41, 35.77], [-6.33, 6.68, 35.04], [-8.55, 5.41, 33.1], [-6.32, 6.68, 32.38], [-8.55, 5.42, 30.06], [-6.32, 6.68, 29.43], [-8.55, 5.42, 27.36], [-6.32, 6.68, 26.74], [-8.54, 5.41, 24.35], [-6.31, 6.65, 23.97], [-8.55, 5.39, 21.63], [-6.23, 6.51, 21.47], [-12.15, 6.26, 35.77], [-9.93, 7.52, 35.04], [-12.15, 6.25, 33.1], [-9.92, 7.52, 32.38], [-12.14, 6.26, 30.06], [-9.92, 7.52, 29.43], [-12.14, 6.26, 27.36], [-9.92, 7.52, 26.74], [-12.18, 6.29, 24.44], [-9.95, 7.54, 23.86], [-12.21, 6.39, 21.73], [-8.05, 0.04, 21.3], [-9.4, 2.05, 35.77], [-7.18, 3.31, 35.04], [-9.39, 2.05, 33.1], [-7.17, 3.31, 32.38], [-9.39, 2.06, 30.06], [-7.17, 3.32, 29.43], [-9.39, 2.06, 27.36], [-7.17, 3.32, 26.74], [-9.4, 2.08, 24.4], [-7.16, 3.29, 23.78], [-9.44, 2.27, 21.68], [-7.11, 3.21, 21.16], [-15.75, 7.1, 35.77], [-11.62, 0.79, 35.04], [-15.74, 7.09, 33.1], [-11.61, 0.79, 32.38], [-15.74, 7.1, 30.06], [-11.62, 0.8, 29.43], [-15.74, 7.1, 27.36], [-11.62, 0.8, 26.74], [-15.76, 7.11, 24.41], [-11.64, 0.82, 23.86], [-15.71, 7.16, 21.64], [-11.61, 0.96, 21.31], [-13.0, 2.89, 35.77], [-10.78, 4.15, 35.04], [-12.99, 2.89, 33.1], [-10.77, 4.15, 32.38], [-12.99, 2.9, 30.06], [-10.77, 4.16, 29.43], [-12.99, 2.9, 27.36], [-10.77, 4.16, 26.74], [-13.02, 2.92, 24.38], [-10.79, 4.2, 23.94], [-13.05, 3.04, 21.61], [-10.87, 4.33, 21.42], [-2.2, 0.37, 35.77], [-15.22, 1.63, 35.04], [-2.2, 0.37, 33.1], [-15.21, 1.63, 32.38], [-2.2, 0.38, 30.06], [-15.21, 1.64, 29.43], [-2.2, 0.38, 27.36], [-15.21, 1.64, 26.74], [-2.18, 0.36, 24.4], [-15.22, 1.64, 23.84], [-2.15, 0.26, 21.62], [-15.22, 1.64, 21.3], [-1.36, 3.73, 35.77], [-14.37, 4.99, 35.04], [-1.35, 3.73, 33.1], [-14.37, 4.99, 32.38], [-1.35, 3.74, 30.06], [-14.37, 5.0, 29.43], [-1.35, 3.74, 27.36], [-14.37, 5.0, 26.74], [-1.35, 3.72, 24.42], [-14.39, 5.02, 23.84], [-1.35, 3.72, 21.67], [-14.42, 5.08, 21.28], [-5.8, 1.21, 35.77], [-3.58, 2.47, 35.04], [-5.8, 1.21, 33.1], [-3.57, 2.47, 32.38], [-5.79, 1.22, 30.06], [-3.57, 2.48, 29.43], [-5.79, 1.22, 27.36], [-3.57, 2.48, 26.74], [-5.8, 1.21, 24.41], [-3.56, 2.45, 23.81], [-5.73, 1.03, 21.69], [-3.55, 2.34, 21.23], [-4.95, 4.57, 35.77], [-2.73, 5.84, 35.04], [-4.95, 4.57, 33.1], [-2.72, 5.83, 32.38], [-4.95, 4.58, 30.06], [-2.73, 5.84, 29.43], [-4.95, 4.58, 27.36], [-2.73, 5.84, 26.74], [-4.94, 4.53, 24.43], [-2.72, 5.81, 23.88], [-4.89, 4.45, 21.71], [-2.67, 5.77, 21.34]], "relaxed_positions_A": [[-7.62, 1.55, 7.71], [-7.61, 7.04, 7.43], [-9.52, 3.73, 7.58], [-9.52, 6.0, 9.38], [-9.52, 0.86, 9.52], [-7.62, 3.8, 9.35], [-7.62, 1.63, 11.38], [-7.62, 6.66, 11.34], [-9.52, 3.8, 11.33], [-9.52, 5.97, 13.22], [-9.52, 0.87, 13.22], [-7.62, 3.79, 13.22], [-7.62, 1.61, 15.11], [-7.64, 6.7, 15.15], [-9.51, 3.78, 15.15], [-9.52, 5.96, 17.13], [-9.49, 0.85, 17.05], [-7.57, 3.79, 17.14], [-7.58, 1.55, 18.95], [-7.58, 7.02, 18.98], [-9.49, 3.66, 18.88], [-3.81, 1.55, 7.71], [-3.8, 7.04, 7.43], [-5.71, 3.73, 7.58], [-5.71, 6.0, 9.38], [-5.71, 0.86, 9.52], [-3.81, 3.8, 9.35], [-3.81, 1.63, 11.38], [-3.81, 6.66, 11.34], [-5.71, 3.8, 11.33], [-5.72, 5.97, 13.22], [-5.72, 0.87, 13.22], [-3.81, 3.79, 13.22], [-3.82, 1.62, 15.08], [-3.83, 6.7, 15.11], [-5.72, 3.8, 15.13], [-5.72, 6.03, 17.04], [-5.75, 0.94, 16.96], [-3.77, 3.82, 17.03], [-3.8, 1.62, 18.78], [-3.84, 6.99, 18.9], [-5.55, 3.85, 18.84], [-15.24, 1.55, 7.71], [-15.23, 7.04, 7.43], [-1.9, 3.73, 7.58], [-1.9, 6.0, 9.38], [-1.9, 0.86, 9.52], [-15.24, 3.8, 9.35], [-15.24, 1.63, 11.38], [-15.24, 6.66, 11.34], [-1.9, 3.8, 11.33], [-1.9, 5.97, 13.22], [-1.9, 0.87, 13.22], [-15.24, 3.79, 13.22], [-15.24, 1.61, 15.08], [-15.25, 6.68, 15.09], [-1.89, 3.8, 15.1], [-1.93, 6.01, 16.97], [-1.93, 0.94, 16.92], [-15.22, 3.78, 17.02], [-15.25, 1.55, 18.76], [-15.34, 6.83, 18.88], [-1.77, 3.84, 18.81], [-11.43, 1.55, 7.71], [-11.42, 7.04, 7.43], [-13.33, 3.73, 7.58], [-13.33, 6.0, 9.38], [-13.33, 0.86, 9.52], [-11.43, 3.8, 9.35], [-11.43, 1.63, 11.38], [-11.43, 6.66, 11.34], [-13.33, 3.8, 11.33], [-13.33, 5.97, 13.22], [-13.33, 0.87, 13.22], [-11.43, 3.79, 13.22], [-11.4, 1.59, 15.1], [-11.42, 6.69, 15.14], [-13.31, 3.77, 15.1], [-13.36, 5.95, 16.97], [-13.34, 0.87, 16.94], [-11.4, 3.74, 17.07], [-11.45, 1.46, 18.81], [-11.56, 6.73, 18.92], [-13.27, 3.7, 18.81], [-8.53, 5.42, 35.8], [-6.3, 6.68, 35.07], [-8.52, 5.42, 33.13], [-6.3, 6.68, 32.41], [-8.52, 5.43, 30.09], [-6.3, 6.69, 29.46], [-8.52, 5.43, 27.39], [-6.3, 6.69, 26.76], [-8.52, 5.43, 24.42], [-6.28, 6.68, 23.97], [-8.54, 5.44, 21.7], [-6.17, 6.5, 21.45], [-12.12, 6.26, 35.8], [-9.9, 7.52, 35.07], [-12.12, 6.26, 33.13], [-9.89, 7.52, 32.41], [-12.12, 6.27, 30.09], [-9.9, 7.53, 29.46], [-12.12, 6.27, 27.39], [-9.9, 7.53, 26.76], [-12.13, 6.29, 24.54], [-9.94, 7.54, 23.92], [-12.15, 6.45, 21.79], [-8.05, 0.09, 21.31], [-9.37, 2.06, 35.8], [-7.15, 3.32, 35.07], [-9.37, 2.06, 33.13], [-7.14, 3.32, 32.41], [-9.37, 2.07, 30.09], [-7.14, 3.33, 29.46], [-9.37, 2.07, 27.39], [-7.14, 3.33, 26.76], [-9.35, 2.1, 24.48], [-7.11, 3.33, 23.9], [-9.42, 2.31, 21.78], [-7.09, 3.24, 21.29], [-15.72, 7.1, 35.8], [-11.6, 0.8, 35.07], [-15.72, 7.1, 33.13], [-11.59, 0.8, 32.41], [-15.72, 7.11, 30.09], [-11.59, 0.81, 29.46], [-15.72, 7.11, 27.39], [-11.59, 0.81, 26.76], [-15.74, 7.11, 24.47], [-11.57, 0.81, 23.91], [-15.69, 7.18, 21.66], [-11.59, 0.98, 21.33], [-12.97, 2.9, 35.8], [-10.75, 4.16, 35.07], [-12.97, 2.9, 33.13], [-10.74, 4.16, 32.41], [-12.96, 2.91, 30.09], [-10.74, 4.17, 29.46], [-12.96, 2.91, 27.39], [-10.74, 4.17, 26.76], [-12.98, 2.9, 24.49], [-10.77, 4.19, 23.95], [-13.05, 3.02, 21.67], [-10.86, 4.34, 21.41], [-2.18, 0.38, 35.8], [-15.19, 1.64, 35.07], [-2.17, 0.38, 33.13], [-15.19, 1.64, 32.41], [-2.17, 0.39, 30.09], [-15.19, 1.65, 29.46], [-2.17, 0.39, 27.39], [-15.19, 1.65, 26.76], [-2.15, 0.39, 24.49], [-15.19, 1.65, 23.85], [-2.07, 0.27, 21.68], [-15.18, 1.64, 21.3], [-1.33, 3.74, 35.8], [-14.35, 5.0, 35.07], [-1.32, 3.74, 33.13], [-14.34, 5.0, 32.41], [-1.32, 3.75, 30.09], [-14.34, 5.01, 29.46], [-1.32, 3.75, 27.39], [-14.34, 5.01, 26.76], [-1.3, 3.75, 24.49], [-14.3, 5.03, 23.93], [-1.33, 3.68, 21.64], [-14.37, 5.1, 21.37], [-5.77, 1.22, 35.8], [-3.55, 2.48, 35.07], [-5.77, 1.22, 33.13], [-3.54, 2.48, 32.41], [-5.77, 1.23, 30.09], [-3.55, 2.49, 29.46], [-5.77, 1.23, 27.39], [-3.55, 2.49, 26.76], [-5.78, 1.21, 24.48], [-3.55, 2.48, 23.9], [-5.72, 0.98, 21.76], [-3.53, 2.31, 21.3], [-4.93, 4.58, 35.8], [-2.71, 5.84, 35.07], [-4.92, 4.58, 33.13], [-2.7, 5.84, 32.41], [-4.92, 4.59, 30.09], [-2.7, 5.85, 29.46], [-4.92, 4.59, 27.39], [-2.7, 5.85, 26.76], [-4.92, 4.56, 24.51], [-2.74, 5.82, 23.93], [-4.84, 4.42, 21.79], [-2.63, 5.76, 21.38]], "largest_force_eV_per_A": 0.032}, "run_times": ["structure search with the learned potential PET-MAD and D3 (192 atoms): 211 s on 16 vCPUs (AMD EPYC).", "r²SCAN+rVV10 relaxation of a slab in our DFT code, 3 runs (84 to 192 atoms): 38 to 802 s each on 16 vCPUs (AMD EPYC, Intel Xeon).", "r²SCAN+rVV10 single point of a slab in our DFT code, 3 runs (84 to 192 atoms): 30 to 363 s each on 16 vCPUs (AMD EPYC)."]}